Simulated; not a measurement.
{"formula": "RbIn5S8", "space_group": "C2/m", "property": "doping limits", "method": {"name": "r²SCAN supercells of the charged native defects, at one k-point, corrected for their size, and set against HSE06's band edges", "program": "VASP 6.6.1, with our DFT code for the band edges and the permittivity, and pydefect 0.10.1 for the correction", "known_error": "Where two crystals' limits differed by 0.75 eV or more, the one with the lower value had reached the higher measured carrier density in 26 of 26 p-type pairs, mostly against three oxides, and 36 of 47 n-type ones, and in wide gaps the limits can be too hopeful by 0.7 eV or more."}, "notes": ["The limits are from vacancies of Rb, In and S; interstitial Rb, In and S; the antisites S on Rb, S on In, Rb on S, In on S, In on Rb and Rb on In. Of the sites of S, only three were calculated. Net charges are in brackets, with any spin. With its electrons paired, each is taken at its usual charges, or, if it has none, at growing charges of both signs, up to one that is too great for it, and beyond 4 only as far as its ions' full charges lead. Unpaired electrons are tried where one of those states has a level for them. A listed state needn't be the defect's stable one anywhere in the gap, and at a high charge may include carriers that the host traps beside it. The supercell has 56 atoms, and its images lie 11.2 Å apart. There, at one mean-value k-point, away from Γ, VASP relaxed 116 defect structures with PBEsol, and then, with r²SCAN, each defect's best at each charge that it held. A relaxation stops, often at its first step in the second functional, once it is predicted to gain under 4 meV more in the first or 8 meV in the second, and that gain is counted. One that runs out of steps may have up to 50 meV left. The size correction (after Kumagai and Oba) uses a static permittivity of 16 to 29 by axis.", "A limit is the Fermi level at which the first of these native defects costs nothing, and says nothing of whether a dopant dissolves or is shallow.", "The remaining notes are on the crystal's structure and ground state.", "The gap in r²SCAN is typically 20 to 30% too narrow, by our tests."], "values": {"host_band_gap_eV": 2.33, "p_type_limit_above_valence_band_eV": 0.74, "n_type_limit_below_conduction_band_eV": 0.32, "growth_for_these_limits": "the best for each doping"}, "structure": {"cell": {"a": 19.122, "b": 3.883, "c": 9.346, "beta": 103.11}, "sites": [["Rb", "2a", 0, 0, 0], ["In", "2d", 0, 0.5, 0.5], ["In", "4i", 0.1484, 0, 0.4224], ["In", "4i", 0.2111, 0, 0.8389], ["S", "4i", 0.0837, 0, 0.6313], ["S", "4i", 0.2634, 0, 0.3469], ["S", "4i", 0.3345, 0, 0.0209], ["S", "4i", 0.4264, 0, 0.705]], "relaxed_in": "r²SCAN", "starting_structure": "a calculated one from the Materials Project"}, "ground_state": {"method": "r²SCAN", "program": "our DFT code", "energy_above_hull_meV_per_atom": 0, "magnetic_order": "none"}, "notes_on_the_results": {"notes": ["Aligned by the mean electrostatic potential, HSE06's valence-band top lies 0.36 eV below r²SCAN's, and its conduction-band bottom 0.05 eV above r²SCAN's, whose gap is 1.93 eV with the supercell's settings. The chemical potentials are bounded by the crystal's competing phases, calculated in our DFT code with r²SCAN at 0 K. Any lower form of its own formula is ignored.", "p-type limit: 0.74 eV, counted from the valence-band top into the gap. With the Fermi level there, In on Rb (2+) costs nothing. This is in the growth that favours p-type doping most, with chemical potentials, counted from the elements at 0 K, of −2.87 eV for Rb, −1.92 eV for In and 0.00 eV for S, in equilibrium with elemental S and solid RbIn₃S₅ from the Materials Project.", "In that growth, with the Fermi level at the valence-band top, the formation energies, in the order in which the donors would pin it, are −1.48 eV for In on Rb (2+), −1.96 eV for interstitial In (3+), −1.30 eV for the S vacancy (2+), −1.49 eV for S on Rb (3+), −1.26 eV for Rb on S (3+), −0.83 eV for S on Rb (2+, spin 1/2), −0.39 eV for S on Rb (+), −1.94 eV for In on S (5+), −0.95 eV for In on S (4+, spin 1/2), −0.46 eV for In on S (3+), −0.28 eV for interstitial In (2+, spin 1/2), −0.01 eV for S on In (+), 0.32 eV for In on Rb (+, spin 1/2), 0.71 eV for Rb on S (2+, spin 1/2), 1.25 eV for In on S (2+, spin 1/2), 1.05 eV for the S vacancy (+, spin 1/2), 1.28 eV for interstitial Rb (+), 1.39 eV for interstitial In (+), 2.42 eV for Rb on S (+) and 2.68 eV for In on S (+). In on Rb (2+) has 5 S at 2.53 to 2.66 Å, where Rb had 10 S at 3.40 to 4.12 Å and 2 Rb at 3.88 Å (of which 2 Rb are now 4.52 Å away and 6 S are now 4.69 to 5.89 Å away), and lies 2.5 Å off the site.", "n-type limit: 0.32 eV, counted from the conduction-band bottom into the gap. With the Fermi level there, the Rb vacancy (−) costs nothing. This is in the growth that favours n-type doping most, with chemical potentials, counted from the elements at 0 K, of −2.39 eV for Rb, −0.49 eV for In and −0.95 eV for S, in equilibrium with solid RbIn₃S₅ from the Materials Project and solid RbIn₇S₉ from OQMD. The limit depends on how stable solid RbIn₇S₉ really is, for which only a predicted structure was used.", "In that growth, with the Fermi level at the conduction-band bottom, the formation energies, in the order in which the acceptors would pin it, are −0.32 eV for the Rb vacancy (−), 0.53 eV for the In vacancy (3−), 2.91 eV for In on S (4−, spin 1/2), 2.30 eV for In on S (3−), 1.59 eV for the S vacancy (2−), 1.67 eV for Rb on In (2−), 2.18 eV for the In vacancy (2−, spin 1/2), 2.44 eV for In on S (2−, spin 1/2), 2.70 eV for interstitial S (2−), 4.09 eV for Rb on S (3−), 1.41 eV for the S vacancy (−, spin 1/2), 1.86 eV for S on Rb (−), 3.82 eV for Rb on S (2−, spin 1/2), 2.30 eV for In on S (−), 3.01 eV for Rb on In (−, spin 1/2) and 3.52 eV for Rb on S (−). Where a defect costs more at a greater charge, by these energies it never takes that charge with the Fermi level in the gap. Around the Rb vacancy (−), its 10 nearest S (at first 3.40 to 4.12 Å away) move by under 0.05 Å on average, and its 2 nearest Rb (at first 3.88 Å away) move about 0.3 Å inwards.", "S on In (3+) and S on In (2+) are left out, since each doesn't hold that charge here, and takes electrons from the valence band or from distant atoms. Interstitial S (−), S on Rb (3−) and S on Rb (2−) are left out, since each doesn't hold that charge here, and gives electrons to the conduction band or to distant atoms. Whether a defect holds a charge was tested only in PBEsol or r²SCAN, so a state that is left out might be held with the Fermi level between r²SCAN's band edge and HSE06's. A hole or an electron in a wide orbital that is made of a band's own states is taken to move with that band's edge from r²SCAN to HSE06. The formation energies above include that change, which is 0.05 eV for the S vacancy (+, spin 1/2) and 0.36 eV for the In vacancy (2−, spin 1/2)."]}, "run_times": {"this_property": ["Our DFT code, r²SCAN single point (14 atoms, 24 k-points): 11 s on 4 vCPUs (Intel Xeon).", "Our DFT code, HSE06 single point with band energies (14 atoms, 36 k-points, bands at 3 k-points): 2.3 min on 16 vCPUs (Intel Xeon).", "Our DFT code, r²SCAN single point with band energies (14 atoms, 60 k-points, bands at 4 k-points): 16 s on 4 vCPUs (Intel Xeon).", "Our DFT code, r²SCAN DFPT Γ-point phonons, permittivity and Born charges with their ground state (14 atoms, 60 k-points, further k-points of its own for the field's response): 54 s on 16 vCPUs (AMD EPYC).", "Our DFT code, r²SCAN DFPT Γ-point phonons with their ground state (14 atoms, 192 k-points): 65 s on 16 vCPUs (AMD EPYC).", "pydefect, finite-size charge corrections, 152 runs: 2 to 4 s each on 4 vCPUs, summing to 5.5 min.", "Its runs, timed or not, include those on the perfect crystal, and any on an element, but not those behind its hull of competing phases."]}}